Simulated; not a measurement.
{"formula": "Hf2NbN3", "space_group": "C2/m", "property": "orbital make-up of the electronic states", "method": {"name": "r²SCAN, with Löwdin's projections of the states", "program": "our DFT code", "known_error": "In our tests on 61 crystals, our DFT code and VASP agreed within 0.05 eV on a centre and 1 point on a share nine times in ten, but another choice of orbitals often changes a share by 10 to 60% of itself, and typically moves a centre by 0.1 eV, or by 0.3 for an early metal's d and 0.7 for a metal's p."}, "notes": ["Our DFT code projects the states on free atoms' orbitals, made orthogonal by Löwdin's method, and our own script averages over energy, so counts and shares are approximate.", "A shell's centre is the mean energy of the middle 80% of its filled states, over all its element's atoms, and its marks are the means around their 10% and 90% points. Its count includes its share of the bonds, so a formally empty shell has one too.", "What a shell has below the lowest energy that is counted, as in the 2s bands of N, O and F, is left out, so its count can be short.", "Energies are from the Fermi level, and states are counted down to −12 eV. A shell may have gaps between its marks, so its centre is a mean and needn't be a level. Weight in a distant band can pull a mark far out, and the centre too.", "Densities of states are of both spins, and are converged to about 5%, except beside narrow peaks and in dips. Those at the Fermi level are averaged over about 0.1 eV, so beside a steep edge they take in its tail.", "The rest of the states lies in shells that aren't named, such as most elements' outer s, or in no orbital, as between the atoms. Most metals' empty p shells aren't projected on, so their neighbours' counts and shares take in part of that weight.", "These states are calculated without spin–orbit coupling, which would split Hf 5d."], "values": {"filled_shells": {"Hf 5d": {"electrons_per_atom": 2.3, "centre_eV": -5.18, "lower_mark_eV": -7.8, "upper_mark_eV": -0.9}, "Nb 4d": {"electrons_per_atom": 3.7, "centre_eV": -3.71, "lower_mark_eV": -7.2, "upper_mark_eV": -0.5}, "N 2p": {"electrons_per_atom": 4.1, "centre_eV": -5.99, "lower_mark_eV": -7.7, "upper_mark_eV": -3.7}}, "states_at_the_fermi_level_per_eV_per_atom": 0.33, "mean_states_per_eV_per_atom_in_ranges_from_the_fermi_level": {"−1.5 to 0 eV": 0.28, "−0.3 to 0 eV": 0.31, "0 to 0.3 eV": 0.37, "0 to 1.5 eV": 0.38}, "shares_at_the_fermi_level_percent": {"Nb 4d": 42, "Hf 5d": 36, "N 2p": 17, "the rest": 4}, "states_at_the_fermi_level_per_eV_per_atom_of_its_element": {"Hf 5d": 0.35, "Nb 4d": 0.83, "N 2p": 0.11}}, "structure": {"cell": {"a": 5.524, "b": 9.51, "c": 5.49, "beta": 109.35}, "sites": [["Hf", "2a", 0, 0, 0], ["Hf", "2d", 0, 0.5, 0.5], ["Hf", "4g", 0, 0.3296, 0], ["Nb", "4h", 0, 0.1617, 0.5], ["N", "4i", 0.2609, 0, 0.7617], ["N", "8j", 0.248, 0.3352, 0.755]], "relaxed_in": "r²SCAN", "starting_structure": "a calculated one from the Alexandria database"}, "ground_state": {"method": "r²SCAN", "program": "our DFT code", "energy_above_hull_meV_per_atom": 73, "magnetic_order": "none"}, "notes_on_the_results": {"notes": ["Within 1.5 eV of the Fermi level the density of states, per eV and atom and averaged over about 0.1 eV, is highest (0.48) at +1.35 eV. Within 1.5 eV of the Fermi level it is lowest (0.24) at the lower end of that range."]}, "run_times": {"this_property": ["Our DFT code, r²SCAN single point with density of states (12 atoms, 448 k-points, 2,925-point k-mesh for the density of states): 82 s on 16 vCPUs (Intel Xeon)."]}}